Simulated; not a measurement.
{"property": "capture of carriers at a defect's level", "host": "4H-SiC", "formula": "SiC", "space_group": "P6_3mc", "defect": "P on a site of Si next to S on a site of C", "symbol": "P_Si–S_C", "level": "(+2/+1)", "lies_on": "the hexagonal site of C and the quasi-cubic site of Si", "series": ["Capture at the levels of P_Si–S_C in 4H-SiC", "Capture at the (+2/+1) level of P_Si in 4H-SiC, alone and with a neighbouring defect", "Capture at the (+2/+1) level of S_C in 4H-SiC, alone and with a neighbouring defect"], "method": "Every value is calculated by DFT, and not measured, in our plane-wave PAW DFT code. Each is under its method's name: the screened hybrid HSE06; DD-r²SCAN, which is r²SCAN with a share of 1/ε∞ = 0.151 of unscreened exact exchange; the middle-range hybrid HISS; or plain r²SCAN, whose gap is too narrow. The cell has 160 sites, on r²SCAN's lattice, with a shifted 2×2×2 k-mesh and smooth cutoffs centred on 390 eV (HSE06, DD-r²SCAN, HISS and r²SCAN). Each charge's start came from a search of many sites, shapes and spins in r²SCAN and HSE06, on an earlier build. HSE06 relaxed those starts. To find two states that a downhill path joins, one charge's structure is then given the other charge and relaxed. Each method relaxed both states at those spins, and followed each along the line through the minima, with closed shells kept unpolarised. Lower electronic states were searched for at both minima's structures, and not at the other points. The points take a looser SCF tolerance than the default, which moved a test's energy by under 0.2 meV. Where the carrier leaves its orbital on the defect, the difference of the two curves is extended as a straight line. Levels have Kumagai and Oba's correction (Phys. Rev. B 89, 195205), and count from that method's own band edges. The ions beyond the cell are added, as a second vibration that a point charge displaces, to the relaxation energies, Huang–Rhys factors, light, barriers and cross-sections. Cross-sections follow Alkauskas, Yan and Van de Walle (Phys. Rev. B 90, 075202), on each method's anharmonic curves. All take HSE06's electron–phonon coupling with the bands within 26 meV of the edge, uncorrected for the cell's charge, and a point charge's Sommerfeld factor at HSE06's harmonic mean mass. That analysis is by our own code. There is no spin–orbit coupling, dispersion term, vibrational entropy or narrowing of the gap by vibrations.", "lab_check": {"result": "This kind missed most of the marks that were set before it was compared with measurements. Only its levels passed. The figures are HSE06's, mostly for Si, Ge and GaN, and no gate oxide or silicon nitride was checked.", "levels": "Passed in HSE06 and DD-r²SCAN, and missed in the other two. 55 of 57 were found, and missed by 0.13 eV on average (10% of the gap), and by up to 0.67. DD-r²SCAN's missed by 0.13, HISS's by 0.18 and r²SCAN's by 0.28. Differences within a host missed by 0.14 eV, which is 90% of their mean size, though those over 0.2 eV had the right sign in 93% of pairs. The only three in oxides (Ga₂O₃ and ZnO) were all about 0.4 eV too shallow (34 to 71% of their depth). HSE06's gaps of GaN and AlN are 8% too narrow, and the other hybrids' 5 to 16% too wide. Oxides' gaps may be further off.", "relaxation_energies": "Missed. 20 were too large by 0.17 eV on average (53% of the measured mean), as an offset and not a factor, and the other hybrids' were larger still. In GaN about 0.07 eV of that comes from how the measured ones are defined. Changes within a host were good to 28%, and those over 0.1 eV had the right sign in 96% of pairs. Ten phonon energies were 37% too low, largely as they leave out the ions beyond the cell.", "light": "Missed. All 16 energies were too low, by 0.45 eV on average (17%; DD-r²SCAN's missed by 12% and HISS's by 11%) and by up to 1.3 in ZnO, though changes over 0.2 eV within a host all had the right sign. Ten widths in GaN were within 11% on average, but their order was unreliable.", "cross_sections": "Missed badly. 30 of 44 got a value. The 16 that release under three times their relaxation energy were off by a median factor of 10, and by up to 10⁵. The other 14 were off by a median factor of about 6,000, and by up to 10¹⁰ or more, nearly all too low, as were all 7 at attractive centres.", "barriers": "Missed. The cross-sections' own had a value for only 11, which missed by 0.02 eV on average, or as much as their size. Of the 16 classical barriers on the curves, 8 were under 0.1 eV, and the rest were 0.12 to 2.3 eV. So a high barrier or a small cross-section here doesn't show that the real capture is slow."}, "known_error": "A random sample, of 69 levels of 25 defects, was repeated in HSE06 in a cell about twice as large, at one k-point. In gaps over 2 eV the levels moved by 0.3% of the gap on average, the relaxation energies by 1.5% of their mean and the barriers by 5% of theirs. In narrower gaps those were 1.3%, 7% and 27%, the last mostly in a few cases. Cross-sections typically moved under twofold, but at worst by over 10⁵ (in Ge). By the later, fuller set of those repeats, about one in nine distances between the minima, and one in seven Huang–Rhys factors, moved by 10% or more. Searching 26 crossings in all coordinates changed their barriers by about 20% of their mean, and lowered 5 by over 0.1 eV. In a small cell, VASP's HSE06 repeated 172 sums of the two relaxation energies to 0.3% of their mean in the wider gaps, and to 0.5% in the narrower. In one more it ended in another electronic state, and was 55% higher. A barrier that rests on an extended curve is rough. Searching 61 defects again, with three times the random moves, found a lower state at 7 of their 183 stable charges (4%).", "definitions": "Q is the mass-weighted distance along the straight line from the higher charge's minimum (x = 0) to the lower's (x = 1). A charge's relaxation energy is its energy at the other's structure above its own minimum. Its phonon energy is from the cell's curvature along Q about that minimum, and its Huang–Rhys factor counts the phonons in its relaxation. A barrier on the curves is the least classical energy at which the two states meet, with the carrier at its band's edge. Tunnelling or a crossing off the line can make a real activation energy far lower, and a repulsive centre's field adds to it. Marcus's is (released − λ)²/4λ, for the mean relaxation energy λ, where the two are within twofold. A capture is inverted if it releases more than the final charge's relaxation energy. Light's energies are vertical ones, between the level and that band's edge. They're given where they lie in the gap and both charges keep the carrier on the defect, and don't show that it glows. A width is at half height, for a Gaussian. It takes one vibration along the line for all those in the cell, and so is narrower than they would give wherever soft and stiff ones both take part. A cross-section is for direct capture by many phonons alone, into one final structure, and is the coefficient over √(3kT/m), with the density-of-states mass. It leaves out capture through excited or hydrogen-like states, other vibrations, Auger capture and light, so a real one can be far larger. The carrier is taken to be in its band, though many oxides trap holes by themselves. A host's atom between the sites, with an empty site beside it, has sometimes just swung aside by about 1 Å, with its bonds whole. A small v is a vacancy.", "notes_with_values_in_HSE06_unless_they_name_another_method": ["Some of these results are doubtful; see the notes after them."], "band_gap_eV": {"HSE06": 3.14, "DD-r²SCAN": 3.5, "HISS": 3.68, "r²SCAN": 2.61}, "level_above_valence_band_eV": {"HSE06": 1.39, "DD-r²SCAN": 1.57, "HISS": 1.71, "r²SCAN": 1.05}, "distance_between_the_minima_u½Å": {"HSE06": 1.49, "DD-r²SCAN": 1.47, "HISS": 1.46, "r²SCAN": 1.5}, "longest_move_of_an_atom_Å": {"HSE06": 0.25, "DD-r²SCAN": 0.24, "HISS": 0.24, "r²SCAN": 0.25}, "part_of_each_relaxation_energy_from_ions_beyond_the_cell_eV": 0.09, "states": [{"charge": 2, "net_spin_μB": 1, "structure_in_HSE06": "One P lies 0.56 Å from a 4-fold site of Si, with 3 C at 1.78 Å and 1 S at 2.40 Å. One S lies on a 4-fold site of C, with 3 Si at 2.16 to 2.17 Å and 1 P at 2.40 Å. Those two atoms are 2.40 Å apart.", "relaxation_energy_eV": {"HSE06": 0.7, "DD-r²SCAN": 0.73, "HISS": 0.76, "r²SCAN": 0.69}, "phonon_energy_meV": {"HSE06": 45, "DD-r²SCAN": 47, "HISS": 48, "r²SCAN": 45}, "Huang_Rhys_factor": {"HSE06": 14.0, "DD-r²SCAN": 14.0, "HISS": 15.0, "r²SCAN": 14.0}}, {"charge": 1, "net_spin_μB": 0, "structure_in_HSE06": "One P lies 0.81 Å from a 4-fold site of Si, with 3 C at 1.80 Å and 3 Si at 2.47 to 2.48 Å. One S lies on a 4-fold site of C, with 3 Si at 2.15 to 2.16 Å and 1 P at 2.63 Å. Those two atoms are 2.63 Å apart.", "relaxation_energy_eV": {"HSE06": 0.68, "DD-r²SCAN": 0.7, "HISS": 0.76, "r²SCAN": 0.64}, "phonon_energy_meV": {"HSE06": 55, "DD-r²SCAN": 56, "HISS": 59, "r²SCAN": 53}, "Huang_Rhys_factor": {"HSE06": 12.0, "DD-r²SCAN": 12.0, "HISS": 12.0, "r²SCAN": 11.0}}], "electron_capture": {"reaction": "P_Si–S_C(+2) + e⁻ → P_Si–S_C(+1)", "centre": "attractive", "energy_released_eV": {"HSE06": 1.75, "DD-r²SCAN": 1.93, "HISS": 1.97, "r²SCAN": 1.56}, "barrier_rests_on_an_extended_curve_in": "HSE06 and r²SCAN", "barrier_on_the_curves_eV": {"HSE06": "0.5 to 0.7, by where the extension begins", "r²SCAN": "0.4 to 0.6, by where the extension begins"}, "Marcus's_barrier_eV": {"HSE06": 0.41, "DD-r²SCAN": 0.51, "HISS": 0.49, "r²SCAN": 0.3}, "emitted_light_eV": {"HSE06": 1.07, "DD-r²SCAN": 1.23, "HISS": 1.22, "r²SCAN": 0.91}, "its_width_at_0_K_eV": {"HSE06": 0.42, "DD-r²SCAN": 0.43, "HISS": 0.45, "r²SCAN": 0.4}, "absorbed_light_that_frees_the_carrier_eV": {"HSE06": 2.45, "DD-r²SCAN": 2.66, "HISS": 2.73, "r²SCAN": 2.24}, "doubts_on_the_cross_section": "An attractive centre often captures much faster through its hydrogen-like states.", "direct_multiphonon_cross_section_at_300_K_cm²": {"DD-r²SCAN": 2.4e-19, "HISS": 6.4e-19}, "its_range_among_the_hybrids_in_decades": 0.4, "in_HSE06": {"coupling_eV_per_u½Å": 0.039, "coupling_taken_at": "P_Si–S_C(+1)", "Sommerfeld_factor_at_300_K": 19.0}}, "hole_capture": {"reaction": "P_Si–S_C(+1) + h⁺ → P_Si–S_C(+2)", "centre": "repulsive", "energy_released_eV": {"HSE06": 1.39, "DD-r²SCAN": 1.57, "HISS": 1.71, "r²SCAN": 1.05}, "barrier_on_the_curves_eV": {"r²SCAN": 0.06}, "Marcus's_barrier_eV": {"HSE06": 0.18, "DD-r²SCAN": 0.26, "HISS": 0.3, "r²SCAN": 0.06}, "emitted_light_eV": {"HSE06": 0.69, "DD-r²SCAN": 0.84, "HISS": 0.95, "r²SCAN": 0.36}, "its_width_at_0_K_eV": {"HSE06": 0.47, "DD-r²SCAN": 0.48, "HISS": 0.5}, "absorbed_light_that_frees_the_carrier_eV": {"HSE06": 2.07, "DD-r²SCAN": 2.28, "HISS": 2.46, "r²SCAN": 1.7}, "doubts_on_the_cross_section": "With the coupling at P_Si–S_C(+1) instead, HSE06 gives 1.1e-20 cm².", "direct_multiphonon_cross_section_at_300_K_cm²": {"HSE06": 2.4e-19, "DD-r²SCAN": 5.3e-20, "HISS": 1.9e-20, "r²SCAN": 3.7e-18}, "its_range_among_the_hybrids_in_decades": 1.1, "in_HSE06": {"coupling_eV_per_u½Å": 0.024, "coupling_taken_at": "P_Si–S_C(+2)", "Sommerfeld_factor_at_300_K": 0.0028, "coefficient_at_300_K_cm³_per_s": 2.2e-12, "cross_section_cm²": {"150 K": 2.8e-20, "450 K": 8.6e-19}, "its_activation_energy_near_300_K_eV": 0.08}}, "agreement_between_methods": {"the_level_lies": {"in the gap's lower half": "HSE06, DD-r²SCAN, HISS and r²SCAN"}, "the_lower_barrier_on_the_curves_is": {"the hole's": "DD-r²SCAN and HISS"}, "the_electron's_capture_is": {"inverted": "HSE06, DD-r²SCAN, HISS and r²SCAN"}, "the_hole's_capture_is": {"inverted": "HSE06, DD-r²SCAN, HISS and r²SCAN"}, "range_of_λ_among_the_hybrids_as_percent_of_its_mean": 9}, "atoms_in_HSE06": {"orbital_that_takes_the_carrier": "By Löwdin's projections at x = 0.5 and one k-point, which can make like atoms differ, it has 42% on P1 (mostly p) and 5% on S1 (mostly p), and 4% on the half of the atoms that is furthest from the defect.", "bonds_and_near_distances_that_change_most_Å_from_+2_to_+1": ["P1–S1 2.401 → 2.634", "Si6–P1 2.692 → 2.475", "Si4–P1 2.681 → 2.466", "Si5–P1 2.692 → 2.482", "C1–P1 1.776 → 1.803", "C2–P1 1.776 → 1.804"], "columns": "atom | place at x = 0, in Å from the defect's middle | move to x = 1, in Å | moments at x = 0 and 1, in μB | Bader charges likewise", "nearest_atoms": ["P1 | 0.00 1.13 0.40 | 0.00 0.23 0.09 | 0.34 0.00 | 2.00 1.47", "S1 | 0.00 -1.13 -0.40 | 0.00 0.01 0.01 | 0.07 0.00 | -1.46 -1.53", "C1 | -1.53 1.52 -0.41 | -0.02 -0.01 -0.01 | 0.04 0.00 | -2.60 -2.62", "C2 | 1.53 1.52 -0.41 | 0.02 -0.01 -0.01 | 0.04 0.00 | -2.60 -2.62", "C3 | 0.00 0.63 2.11 | 0.00 -0.02 0.02 | 0.04 0.00 | -2.61 -2.63", "Si1 | 1.75 -2.19 0.29 | -0.02 0.00 -0.01 | 0.01 0.00 | 2.86 2.86", "Si2 | -1.75 -2.19 0.29 | 0.02 0.00 -0.01 | 0.01 0.00 | 2.86 2.86", "Si3 | 0.00 -1.18 -2.58 | 0.00 -0.01 0.03 | 0.01 0.00 | 2.85 2.85", "Si4 | -1.53 3.32 0.23 | 0.03 -0.02 0.01 | 0.05 0.00 | 2.86 2.86", "Si5 | 1.54 3.33 0.23 | -0.02 -0.02 0.01 | 0.05 0.00 | 2.86 2.86", "Si6 | 0.00 2.44 2.75 | 0.00 -0.01 -0.04 | 0.05 0.00 | 2.85 2.85"]}, "curves_in_HSE06": {"columns": "x | Q in u½Å | the cell's energy in eV above its own minimum, of P_Si–S_C(+2) | of P_Si–S_C(+1). Brackets mark a point that the curve leaves out, as one charge's electrons are changing their state there or before it, and a dash one that wasn't obtained.", "points": ["-2.15 | -3.21 | 2.552 | –", "-1.67 | -2.48 | 1.459 | (2.852)", "-1.10 | -1.64 | 0.601 | (1.926)", "-0.50 | -0.75 | 0.126 | 1.143", "0.00 | 0.00 | 0.000 | 0.594", "0.25 | 0.37 | 0.035 | 0.362", "0.50 | 0.74 | 0.143 | 0.174", "0.75 | 1.12 | 0.332 | 0.047", "1.00 | 1.49 | 0.610 | 0.000", "1.44 | 2.15 | 1.333 | 0.172", "1.81 | 2.69 | 2.185 | 0.623", "2.18 | 3.25 | 3.303 | 1.414", "2.57 | 3.83 | (4.577) | 2.607"]}, "host_crystal": {"primitive_cell_Å": ["3.0779 0.0000 0.0000", "-1.5390 2.6655 0.0000", "0.0000 0.0000 10.0772"], "supercell_matrix": [[0, 4, 0], [2, -1, -1], [-5, -2, 0]], "nearest_image_Å": 12.3, "means_over_directions_in_r²SCAN": {"optical_permittivity": 6.64, "static_permittivity": 10.0, "mean_longitudinal_optical_phonon_meV": 121}, "masses_of_one_band_and_valley_in_HSE06": {"electron": {"density_of_states": 0.35, "harmonic_mean": 0.34}, "hole": {"density_of_states": 1.6, "harmonic_mean": 0.68}}}, "notes_on_the_results": {"notes_with_values_in_HSE06_unless_they_name_another_method": ["In the search for starts this pair at +2 lay above its separated parts at every Fermi level, so there it isn't bound, and would last only while they can't move."]}, "run_times": ["HSE06 relaxation and search for lower electronic states in our DFT code, 3 runs (160 atoms): 23 to 27 s each on one H100.", "HSE06 in our DFT code: both charges' relaxations, the points of both curves, and the searches for lower electronic states (160 atoms): 156 s on one H100.", "HSE06 relaxation of the perfect supercell, and band edges in the primitive cell, in our DFT code (160 atoms): 12 s on one H200.", "HSE06 electron–phonon couplings with the band edges in our DFT code (160 atoms): 90 s on one H100.", "DD-r²SCAN in our DFT code: both charges' relaxations, the points of both curves, and the searches for lower electronic states (160 atoms): 203 s on one H100.", "DD-r²SCAN relaxation of the perfect supercell, and band edges in the primitive cell, in our DFT code (160 atoms): 15 s on one H100.", "HISS in our DFT code: both charges' relaxations, the points of both curves, and the searches for lower electronic states (160 atoms): 216 s on one H100.", "HISS relaxation of the perfect supercell, and band edges in the primitive cell, in our DFT code (160 atoms): 33 s on one H200.", "r²SCAN in our DFT code: both charges' relaxations, the points of both curves, and the searches for lower electronic states (160 atoms): 948 s on 32 vCPUs (Intel Xeon 6975P-C).", "r²SCAN relaxation of the perfect supercell, and band edges in the primitive cell, in our DFT code (160 atoms): 17 s on 32 vCPUs (AMD EPYC)."]}